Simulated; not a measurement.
{"formula": "Fr2LiMnH6", "space_group": "P-3m1", "property": "electric field gradients and quadrupole couplings", "method": {"name": "r²SCAN", "program": "dft", "known_error": "In our tests on 74 crystals, none a known magnet or with a U, 83 quadrupole couplings lay typically 10% from the measured ones, but small ones can be far off, and in four salts with nearly degenerate d orbitals Fe's Mössbauer splittings were mostly 1.6 to 3 times too large."}, "notes": ["The gradients are for atoms at rest. Vzz is the tensor's principal value of largest size. A coupling is the size of eQVzz/h, for the isotope's tabulated quadrupole moment Q (Stone, IAEA, INDC(NDS)-0833, 2021).", "We haven't compared a gradient at Fr with measurement, so the known error doesn't cover it.", "The gradients are those of the magnetic state, whose order, uneven filling of the orbitals or slight distortion can give a site a gradient or an asymmetry that the structure's symmetry forbids. Where it makes a site's atoms differ, the largest is given. An NQR line leaves out the hyperfine field of that order, which would split it.", "Our tests had no ²H.", "The values leave out spin–orbit coupling.", "The remaining notes are on the crystal's structure and ground state.", "Nearly all the compounds of Fr from which the hull is built are copies of like elements' compounds, so a missing competing phase is likelier than usual.", "r²SCAN can choose the wrong magnetic order, or give one to a crystal that really has none."], "caution": "The crystal's structure or ground state is in some doubt; see the notes after the results.", "structure": {"cell": {"a": 6.339, "c": 4.928}, "sites": [["Fr", "2d", "1/3", "2/3", 0.2356], ["Li", "1a", 0, 0, 0], ["Mn", "1b", 0, 0, 0.5], ["H", "6i", 0.1223, 0.8777, 0.7019]], "relaxed_in": "r²SCAN", "starting_structure": "a guess, made by putting other elements into another crystal's structure, with its cell estimated from like compounds, by learned potentials and a fit to DFT's volumes"}, "values": {"sites": {"Fr": {"Vzz_1e21_V_per_m2": 15.0, "asymmetry": 0.0}, "Li": {"Vzz_1e21_V_per_m2": -0.33, "asymmetry": 0.0, "isotope": "7Li", "quadrupole_coupling_size_MHz": 0.321, "highest_NQR_line_MHz": 0.161}, "Mn": {"Vzz_1e21_V_per_m2": -13.0, "asymmetry": 0.0, "Vzz_axis": "along c", "isotope": "55Mn", "quadrupole_coupling_size_MHz": 104, "highest_NQR_line_MHz": 31.2}, "H": {"Vzz_1e21_V_per_m2": 0.73, "asymmetry": 0.05, "isotope": "2H", "quadrupole_coupling_size_MHz": 0.051, "highest_NQR_line_MHz": 0.039}}}, "ground_state": {"method": "r²SCAN", "program": "dft", "energy_above_hull_meV_per_atom": 0, "magnetic_order": "antiferromagnetic", "kind_of_order_is_decided_in_this_method": false}, "notes_on_the_results": {"notes": ["By Löwdin's projections, Mn's d orbitals hold 5.76 electrons, and dxy + dx²−y² − (dxz + dyz)/2 − dz² is −0.78, with z along the axis of Vzz. These counts move charge from anions to cations, so they compare only between sites with like neighbours, and to about 0.03 electron. A positive imbalance makes Vzz more positive, but uneven p orbitals, which aren't counted, often outweigh it.", "The remaining notes are on the crystal's structure and ground state.", "The magnetic order is undecided, since the lowest states are too close to rank with confidence.", "The gap depends on the order: in r²SCAN and on the same k-points, another state, with a net moment of 2.0 μB per formula unit, has a gap that is 0.06 eV narrower.", "A non-collinear magnetic order, of which none was calculated, is likely to be lower.", "Without a U, the gap in r²SCAN of a compound with moments on an open d shell can be several times too narrow."]}, "run_times": {"this_property": ["r²SCAN single point with electric field gradients (20 atoms, 126 k-points, spin-polarised): 11 s on 16 vCPUs (AMD EPYC).", "r²SCAN single point (20 atoms, 126 k-points, spin-polarised): 12 s on 16 vCPUs (AMD EPYC).", "Together these used 6.1 vCPU-minutes."]}}